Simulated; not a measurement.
{"formula": "La2MgZnTe5", "space_group": "Cmc2_1", "property": "point defect", "of": {"defect": "Mn on Mg's site"}, "method": {"name": "HSE06 supercell at one k-point, with the atoms held where r²SCAN+rVV10 left them after a search in PBEsol, and corrected for its size", "program": "VASP 6.6.1, with our DFT code for the band gap and the permittivities, and pydefect 0.10.1 for the correction", "known_error": "Twelve levels of V to Ni in five semiconductors, none an oxide or halide, lay 0.2 eV too near the valence band on average and up to 0.75."}, "notes": ["Charges from +5 to −3 were calculated, in a supercell of 54 atoms whose images lie 11.5 Å apart. There, at one mean-value k-point, away from Γ, VASP relaxed 52 defect structures with PBEsol, and then, with r²SCAN+rVV10, the best at each charge that the defect held. A relaxation stops, often at its first step in the second functional, once it is predicted to gain under 4 meV more in the first or 8 meV in the second, and that gain is counted. One that runs out of steps may have up to 50 meV left. The size correction (after Kumagai and Oba) uses a static permittivity of 19 to 20 by axis.", "Only the nearest neighbours are listed, so longer bonds may be left out.", "The remaining notes are on the crystal's structure and ground state.", "Without spin–orbit coupling, a narrow gap in r²SCAN+rVV10 of a compound of Sb, Te, Hg or Tl can be too wide as well as too narrow.", "With spin–orbit coupling a gap in r²SCAN+rVV10 is usually too narrow, so it needn't be nearer the real one than the gap without."], "caution": "Some of these results are doubtful; see the notes after them.", "values": {"host_band_gap_eV": 1.37, "stable_charges": [0], "transition_levels": []}, "structure": {"cell": {"a": 4.366, "b": 19.011, "c": 12.95}, "sites": [["La", "4a", 0, 0.1132, 0], ["La", "4a", 0, 0.1307, 0.3839], ["Mg", "4a", 0, 0.2025, 0.6738], ["Zn", "4a", 0, 0.4367, 0.2318], ["Te", "4a", 0, 0.0468, 0.6246], ["Te", "4a", 0, 0.2861, 0.0231], ["Te", "4a", 0, 0.3103, 0.3335], ["Te", "4a", 0, 0.3544, 0.688], ["Te", "4a", 0, 0.4977, 0.9078]], "relaxed_in": "r²SCAN+rVV10", "starting_structure": "a calculated one from the Alexandria database"}, "ground_state": {"method": "r²SCAN+rVV10", "program": "our DFT code", "energy_above_hull_meV_per_atom": 21, "magnetic_order": "none"}, "notes_on_the_results": {"notes": ["VASP then ran HSE06 on three of the defect's structures and on the perfect cell, with the atoms held. Those are the states that were stable in r²SCAN or might become so, with any other spin that lay lowest in PBEsol but that neither of the two could hold, and the hybrid hasn't tested any other charge. The valence-band top is the perfect cell's highest level, moved by r²SCAN's step from its k-point to the true top, and the gap of 1.4 eV is HSE06's by our DFT code. These values leave out spin–orbit coupling, which narrows the ground state's gap by 0.20 eV.", "The defect is neutral at every Fermi level, with no level found in the gap. No positive state was found to be stable in the gap. No negative state was found to be stable in the gap.", "Counting from the valence-band top, the study from r²SCAN+rVV10's energies, in the same gap, has no level in the gap.", "At a charge of 0, with five unpaired electrons and 97% of the atoms' spin on one Mn, it has 6 Te at 2.89 to 3.04 Å and 2 Zn at 3.49 Å, where Mg had 6 Te at 2.89 to 3.03 Å and 2 Zn at 3.51 Å.", "In HSE06 some of the charge is in a band at a charge of +5 and −3, so those are left out.", "Where Mn has a partly filled d or f shell, its levels are less sure, since its structures and spins come from semilocal functionals, and a hybrid too can misplace such a shell. Much of the conduction-band bottom lies on La, whose 4f levels r²SCAN+rVV10 misplaces, so the defect's levels are less sure than usual."]}, "run_times": {"this_property": ["Our DFT code, r²SCAN single point, 2 runs (18 atoms): 21 s (20 k-points) and 51 s (80 k-points) on 4 vCPUs (AMD EPYC).", "Our DFT code, r²SCAN single point with band energies (18 atoms, 20 k-points, bands at 48 k-points): 22 s on 16 vCPUs (AMD EPYC).", "Our DFT code, r²SCAN single point with band energies, 2 runs (18 atoms): 28 s (60 k-points, bands at 4 k-points) and 34 s (20 k-points, bands at 16 k-points) on 4 vCPUs (AMD EPYC).", "Our DFT code, HSE06 single point with band energies (18 atoms, 48 k-points, bands at 1 k-point): 13 min on 32 vCPUs (AMD EPYC).", "Our DFT code, r²SCAN DFPT Γ-point phonons, permittivity and Born charges with their ground state (18 atoms, 81 k-points, further k-points of its own for the field's response): 5.0 min on 16 vCPUs (AMD EPYC).", "pydefect, finite-size charge corrections, 61 runs: 2 to 4 s each on 4 vCPUs, summing to 2.5 min.", "Its runs, timed or not, include those on the perfect crystal, and the semilocal search for the defect's structures."]}}